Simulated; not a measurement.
{"formula": "HfNiAl2", "space_group": "P4/mmm", "property": "optical response and colour of a metal", "method": {"name": "r²SCAN", "program": "dft", "known_error": "In our tests on 21 metals, its reflectance near 633 nm missed the measured one by 4 percentage points in the median, but by 19 to 28 in copper, TiN and AuAl₂, and in an earlier test by 38 in VN."}, "notes": ["The spectrum is that of independent particles, without local fields or spin–orbit coupling. The free electrons' damping isn't calculated, but taken as 0.1 eV. The transitions between bands are smeared by 0.1 eV, and their lifetimes, which would smooth peaks and dips, are left out.", "A reflectance is a flat surface's at normal incidence, and the colour is that of its mirror reflection in daylight. They and ε are means over polarisations. The film is free-standing and has that mean ε, and the sunlight is AM1.5G. The sphere is far smaller than the wavelength, and a value for a range is a mean over photon energy.", "The lowest plasmon is taken as the first energy at which ε₁ rises through zero with an ε₂ under 2, or under 5 if that zero is sharp. The strongest peak of energy loss can lie far higher. Over 8 eV ε₁ often grazes zero, so the plasmon can be many eV wide, and another zero could have counted. Its energy hasn't been tested against measurement."], "structure": {"cell": {"a": 2.939, "c": 6.957}, "sites": [["Hf", "1a", 0, 0, 0], ["Ni", "1b", 0, 0, 0.5], ["Al", "2h", 0.5, 0.5, 0.2999]], "relaxed_in": "r²SCAN", "starting_structure": "a calculated one from the Alexandria database"}, "values": {"unscreened_plasma_energy_of_free_electrons_eV": 5.13, "least_unscreened_plasma_energy_over_polarisations_eV": 4.9, "polarisation_of_plasmon_and_onset": "none, as they are those of the mean ε", "lowest_plasmon_eV": 17.81, "interband_onset_eV": null, "reflectance_percent": {"450 nm": 47, "550 nm": 53, "633 nm": 53, "650 nm": 53}, "permittivity_at_633_nm": {"ε1": -0.28, "ε2": 18}, "interband_ε2": {"0.5 eV": 30, "0.75 eV": 38, "1 eV": 33, "1.25 eV": 29, "1.5 eV": 24, "2 eV": 18, "3 eV": 15, "5 eV": 11}, "plasmonic_quality_−ε1/ε2_at_633_nm": 0.02, "colour_CIELAB": {"L*": 77, "a*": 0, "b*": 5, "C*": 5}, "sunlight_absorbed_by_an_opaque_piece_percent": 42, "daylight_through_a_10_nm_film_percent": 26, "width_of_hyperbolic_range_eV": 0.0, "absorption_of_a_small_sphere_in_water_um2_per_um3": {"400 to 700 nm": 16, "700 to 1350 nm": 5.5}, "mean_interband_ε2_from_800_to_2500_nm": 32}, "ground_state": {"method": "r²SCAN", "program": "dft", "energy_above_hull_meV_per_atom": 100, "magnetic_order": "none"}, "notes_on_the_results": {"notes": ["The free electrons' plasma energy is 5.13 eV (5.2 across c and 4.9 along c). The mean ε₁ first rises through zero at 2.01 eV, but with an ε₂ of 18 that is too damped to count as a plasmon. The lowest zero that is sharp, or has little loss, is the plasmon at 17.81 eV.", "Up to 8 eV, the mean ε₂ of the transitions between bands has a local peak of 38 at 0.7 eV. It is already over 1 at 0.3 eV, the lowest energy that is looked at, so no onset is given. A clear window, in which it stays under 1 just above the plasmon, is looked for only where the plasmon lies under 5 eV.", "At 633 nm, by axis, ε is 0.60 + 18i across c and −2.0 + 18i along c. Depending on the polarisation, it reflects 52% across c and 54% along c, a contrast of 3 points by the unrounded values.", "The absorption of a small sphere of it in water has no strong, clear peak between 0.5 and 5 eV, but rises to 49 μm² per μm³ by 5 eV. The sphere's plasmon needs ε₁ near −3.5 and a small ε₂.", "From 3.15 eV to 3.54 eV, ε₁ is negative for one polarisation and positive for another, and that is the widest of several such stretches. But to count as hyperbolic it has to be larger in size than ε₂ in both, and no such range is 0.05 eV wide. Within that stretch it comes nearest at 3.28 eV, where ε is 0.99 + 13i across c and −0.96 + 13i along c.", "The remaining notes are on the crystal's structure and ground state.", "Another structure of this formula, one from Alexandria in space group Cmcm, lies 80 meV per atom below the crystal."]}, "run_times": {"this_property": ["r²SCAN single point with independent-particle optics (4 atoms, 968 k-points, 484-point k-mesh for the optics, 56 bands, k·p interpolation between the k-points): 31 s on 4 vCPUs (Intel Xeon)."]}}